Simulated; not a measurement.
{"formula": "MgSiF6·6H2O", "space_group": "P2_1/c", "property": "Bader charges", "method": {"name": "r²SCAN+rVV10, with Bader's analysis of the density", "program": "our DFT code", "known_error": "In our tests on over 100 crystals, our DFT code's and VASP's mean charges of an element differed by 0.01 e in the median, and by about 0.3 e at most, in perchlorates, where our DFT code's match a calculation with all the electrons."}, "notes": ["A Bader charge is not an oxidation state: in a salt it's usually smaller, and in an alloy it also counts how the atoms share the space.", "Our own script averages the atoms' charges, and gives any maximum of the density on a bond between two like atoms of a non-metal or metalloid to those atoms.", "The remaining notes are on the crystal's structure and ground state.", "In a crystal of molecules, the gap in r²SCAN+rVV10 was typically 35 to 45% narrower than by G₀W₀ in our tests."], "caution": "The crystal's structure or ground state is in some doubt; see the notes after the results.", "structure": {"cell": {"a": 6.339, "b": 9.304, "c": 8.357, "beta": 98.83}, "sites": [["Mg", "2a", 0, 0, 0], ["H", "4e", 0.0476, 0.07, 0.3216], ["H", "4e", 0.1933, 0.5351, 0.2351], ["H", "4e", 0.251, 0.7376, 0.5282], ["H", "4e", 0.2419, 0.6781, 0.7018], ["H", "4e", 0.275, 0.2213, 0.0184], ["H", "4e", 0.3854, 0.1005, 0.1298], ["Si", "2d", 0.5, 0, 0.5], ["O", "4e", 0.0564, 0.5452, 0.2719], ["O", "4e", 0.1691, 0.6772, 0.5909], ["O", "4e", 0.2792, 0.1179, 0.0353], ["F", "4e", 0.2656, 0.0909, 0.4783], ["F", "4e", 0.3737, 0.6452, 0.9065], ["F", "4e", 0.452, 0.5633, 0.1811]], "relaxed_in": "r²SCAN+rVV10", "starting_structure": "a measured one from the Crystallography Open Database"}, "values": {"mean_charges_e": {"Mg": 1.78, "H": 0.64, "Si": 3.41, "O": -1.29, "F": -0.86}, "mean_basin_volumes_Å3": {"Mg": 4.5, "H": 1.8, "Si": 2.3, "O": 18.9, "F": 14.7}}, "ground_state": {"method": "r²SCAN+rVV10", "program": "our DFT code", "energy_above_hull_meV_per_atom": 3, "magnetic_order": "none"}, "notes_on_the_results": {"notes": ["The basins leave out 5% of the cell, where the density is under 0.001 electrons per bohr³.", "The remaining notes are on the crystal's structure and ground state.", "Its volume ends 9% smaller and its cell's a ends 7% shorter than in the measured structure from which it began. The calculation leaves out thermal and zero-point expansion."]}, "run_times": {"this_property": ["Our DFT code, r²SCAN+rVV10 single point with Bader charges (52 atoms, 80 k-points): 37 s on 16 vCPUs (Intel Xeon)."]}}